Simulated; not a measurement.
{"formula": "CsTi3O(PO4)(P2O7)2", "space_group": "Cm", "property": "lattice thermal conductivity", "of": {"temperature_K": 300}, "method": {"name": "the phonons' Boltzmann equation by relaxation times, with three-phonon and isotope scattering, and wave-like tunnelling between branches, on forces from r²SCAN", "program": "The DFT code and phono3py 4.13, with our own scripts for the force constants", "known_error": "In our tests near 300 K, some in PBEsol, crystals that were too anharmonic for this method or had imaginary modes came out at 0.3 to 4 times the measured value."}, "notes": ["The crystal is taken as perfectly ordered, and any mixing of its elements on one kind of site, as in a solid solution, would usually lower the conductivity, and greatly if their masses differ widely.", "An element's sites are numbered in the order in which the structure lists them.", "Wavevectors q are in the reciprocal axes of the conventional cell. After ≡ comes the shortest equivalent one.", "The remaining notes are on the crystal's structure and ground state.", "In a wide-gap oxide of Ti, V, Nb, Ta, Mo or W, the gap in r²SCAN is typically 0 to 15% below the measured edge of absorption, by our tests."], "caution": "Some of these results are doubtful; see the notes after them.", "structure": {"cell": {"a": 9.378, "b": 14.194, "c": 6.338, "beta": 105.8}, "sites": [["Cs", "2a", -0.0006, 0, 0.002], ["Ti", "2a", 0.3319, 0, 0.6798], ["Ti", "4b", 0.2309, 0.3769, 0.3431], ["P", "2a", 0.4283, 0, 0.221], ["P", "4b", 0.0975, 0.185, 0.5246], ["P", "4b", 0.1338, 0.3537, 0.794], ["O", "2a", 0.3251, 0, 0.3718], ["O", "2a", 0.3287, 0, 0.9845], ["O", "2a", 0.7829, 0, 0.3394], ["O", "4b", 0.024, 0.4109, 0.2623], ["O", "4b", 0.0965, 0.2454, 0.7384], ["O", "4b", 0.1717, 0.2408, 0.3825], ["O", "4b", 0.1792, 0.0954, 0.6191], ["O", "4b", 0.2177, 0.3558, 0.0341], ["O", "4b", 0.2345, 0.3878, 0.6584], ["O", "4b", 0.4374, 0.3374, 0.4119], ["O", "4b", 0.4864, 0.0955, 0.7432]], "relaxed_in": "r²SCAN", "starting_structure": "a calculated one from the Materials Project"}, "values": {"conductivity_W_per_m_K": null}, "ground_state": {"method": "r²SCAN", "program": "dft", "energy_above_hull_meV_per_atom": 0, "magnetic_order": "none"}, "notes_on_the_results": {"notes": ["The conductivity isn't settled, since the fitted force constants give imaginary phonons, among them one of 27i cm⁻¹ at q = (1, 0, 1/2) ≡ (0, 1, 1/2) (in the Brillouin zone of Cm), with 85% of its kinetic energy on O (27% on O11 and 15% on O7), so the crystal may be unstable at 0 K in this method, though the error from the fit or the k-points can be as large in a soft mode.", "With the imaginary modes simply left out, phono3py gives 1.4 W/(m K) at 300 K, as a mean over directions, with principal values from 1.1 to 1.6. That is by relaxation times and tunnelling, and without four-phonon scattering. It may be far off, and counts as no value. In our test in DFT, five real crystals with modes of up to 110i cm⁻¹ came out at 0.3 to 1.9 times their measured conductivities.", "Its harmonic spectrum, by frozen waves, leaves it unsettled whether any mode is imaginary. The lowest came out at 17i cm⁻¹ at q = (1, 0, 1/2) ≡ (0, 1, 1/2)."]}, "run_times": {"this_property": ["Drawing of randomly displaced supercells: 5 s on 4 vCPUs (AMD EPYC).", "r²SCAN single point, 146 runs: from 7 s (84 atoms, 4 k-points) to 62 s (140 atoms, 4 k-points) on 16 vCPUs, summing to 53 min.", "r²SCAN DFPT permittivity and Born charges with their ground state (28 atoms, 24 k-points, further k-points of its own for the field's response): 27 s on 16 vCPUs (AMD EPYC).", "phono3py, harmonic phonons, after a fit of force constants to given forces (28 atoms, 210 q-points): 13 min on 32 vCPUs (AMD EPYC).", "phono3py, phonon Boltzmann transport by relaxation times with three-phonon scattering, after a fit of force constants to given forces (28 atoms, 210 q-points): 16 min on 32 vCPUs (AMD EPYC).", "Together these used 30 vCPU-hours."]}}